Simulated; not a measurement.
{"formula": "Li2TiGeO5", "space_group": "P4/nmm", "property": "the electronic and static permittivities, Born charges and optical vibrations at Γ", "method": {"name": "the dielectric response, starting from the crystal as relaxed in HSE06", "program": "our DFT code", "run_in": "HSE06", "as_run": ["Our DFT code calculated the response to a field and the vibrations at Γ by perturbation theory in HSE06, for the relaxed crystal. The force constants come from a coarser k-mesh than usual, and are corrected by the change that r²SCAN shows between the two."], "by_quantity": ["birefringence: HSE06, of the electrons alone, at long wavelengths; in size", "refractive index: HSE06, of the electrons alone, at long wavelengths"], "in_general": "Perturbation theory gives the electronic permittivity and, except in most magnets, the Born charges. Where it can't take the ground state's functional, another stands in. Harmonic vibrations give the ions' part. Against measurements, r²SCAN's electronic permittivity was typically 5% off (HSE06's 2%), at worst 31% high or 66% low, and the top frequency 3%. Across 120 crystals, r²SCAN's static permittivity was typically 4% off below 20, and 21% above. Our DFT code gives the electrons' response and force constants. A repeat uses VASP. Our own scripts take slopes where runs give only forces or Berry phases, impose symmetry and sum rules, find the modes, and apply Gonze and Lee's formulas."}, "notes": ["Our DFT code calculated the response to a field and the vibrations at Γ by perturbation theory in HSE06, for the relaxed crystal. The force constants come from a coarser k-mesh than usual, and are corrected by the change that r²SCAN shows between the two."], "caution": "Some of these results are doubtful; see the notes after them.", "structure": {"origin_choice": 2, "cell": {"a": 6.591, "c": 4.456}, "sites": [["Li", "4d", 0, 0, 0], ["Ti", "2c", 0.25, 0.25, 0.3926], ["Ge", "2b", 0.75, 0.25, 0.5], ["O", "2c", 0.25, 0.25, 0.7712], ["O", "8i", 0.25, 0.5363, 0.2681]], "relaxed_in": "HSE06", "starting_structure": "a calculated one from the Materials Project"}, "values": {"electronic_permittivity": 3.28, "static_permittivity": null, "refractive_index": 1.811, "birefringence": 0.061, "lowest_optical_vibration_at_Γ_in_cm⁻¹": -68, "highest_vibration_at_Γ_without_the_longitudinal_shift_in_cm⁻¹": 880, "highest_vibration_at_Γ_with_the_longitudinal_shift_in_cm⁻¹": 966}, "notes_on_the_results": {"notes": ["Electronic permittivity ε∞, with the ions held: 3.35 in the plane of a and b and 3.13 along c, with a mean of 3.28. Well below the gap and above the vibrations, the mean gives a refractive index of 1.811, and the birefringence is 0.061, with the lower index for a field along c.", "Born charges in e, as means over directions: Li +1.15 (principal values +1.00, +1.08 and +1.37), Ti +4.19 (principal values +3.57, +4.50 and +4.50), Ge +3.39 (principal values +2.40, +3.89 and +3.89), O1 −1.77 (principal values −3.08, −1.11 and −1.11), O2 −2.03 (principal values −3.24, −1.45 and −1.39).", "The static permittivity is too unsure to count as a result. A vibration at Γ is imaginary, at 68i cm⁻¹, so in HSE06 the crystal would distort, unless zero-point motion or heat holds it. The ions' response holds only at a minimum. Moving the atoms along the vibration at 68i cm⁻¹ would lower the space group to Aem2 or Pmn2_1, or further, depending on how its components are combined. From the electrons and the real vibrations alone, the static permittivity would be 10.1 in the plane of a and b and 9.02 along c, with a mean of 9.77.", "Optical vibrations at Γ, without the longitudinal shift, run from 68i to 880 cm⁻¹, and number 51. The lowest one's kinetic energy is 57% Li and 40% O, and the highest one's 85% O. With the field that a long polar wave brings, the highest frequency in any direction is 966 cm⁻¹, and that vibration's kinetic energy is 75% O and 20% Ti.", "By site, the lowest vibration's kinetic energy is 57% Li and 37% O1."], "on_the_method": {"caveats": ["The static permittivity is too unsure to count as a result. A vibration at Γ is imaginary, at 68i cm⁻¹, so in HSE06 the crystal would distort, unless zero-point motion or heat holds it."]}}, "run_times": {"this_calculation": ["Our DFT code, HSE06 DFPT Γ-point phonons with their ground state (18 atoms, 36 k-points): 5.7 min on 16 vCPUs (AMD EPYC).", "Our DFT code, r²SCAN DFPT Γ-point phonons with their ground state, 2 runs (18 atoms): 20 s (48 k-points) and 31 s (36 k-points) on 16 vCPUs.", "Our DFT code, HSE06 single point (18 atoms, 16 k-points): 10 s on 16 vCPUs (AMD EPYC).", "Our DFT code, HSE06 DFPT permittivity and Born charges with their ground state (18 atoms, 16 k-points): 97 s on 16 vCPUs (AMD EPYC).", "Together these used 2.2 vCPU-hours."]}}